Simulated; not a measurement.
{"formula": "Ac2AgAu3", "space_group": "Pmm2", "property": "electric field gradients and quadrupole couplings", "method": {"name": "r²SCAN", "program": "dft", "known_error": "These runs use's own PAW data, which differ from the ground state's."}, "notes": ["The gradients are for atoms at rest. Vzz is the tensor's principal value of largest size. A coupling is the size of eQVzz/h, for the isotope's tabulated quadrupole moment Q (Stone, IAEA, INDC(NDS)-0833, 2021). A site's number counts its element's sites in the structure's order.", "Spin–orbit coupling is left out, which can move the gradients at and beside Au. In our tests it moved some heavy elements' by next to nothing, and Bi's in Bi₂Se₃ by over half.", "We haven't compared a gradient at Ac1 and Ac2 with measurement, so the known error doesn't cover it."], "caution": "Some of these results are doubtful; see the notes after them.", "structure": {"cell": {"a": 3.999, "b": 4.798, "c": 8.293}, "sites": [["Ac", "1a", 0, 0, 0], ["Ac", "1b", 0, 0.5, 0.4867], ["Ag", "1c", 0.5, 0, 0.6623], ["Au", "1c", 0.5, 0, 0.3311], ["Au", "1d", 0.5, 0.5, 0.1581], ["Au", "1d", 0.5, 0.5, 0.8217]], "relaxed_in": "r²SCAN", "starting_structure": "a guess, made by putting other elements into another crystal's structure, and relaxing or resizing it with learned potentials"}, "values": {"sites": {"Ac1": {"Vzz_1e21_V_per_m2": -3.45, "asymmetry": 0.66}, "Ac2": {"Vzz_1e21_V_per_m2": -2.8, "asymmetry": 0.23}, "Ag": {"Vzz_1e21_V_per_m2": 13.2, "asymmetry": 0.04}, "Au1": {"Vzz_1e21_V_per_m2": 32.1, "asymmetry": 0.09, "Vzz_axis": "along a", "isotope": "197Au", "quadrupole_coupling_size_MHz": 424, "highest_NQR_line_MHz": 212}, "Au2": {"Vzz_1e21_V_per_m2": 33.0, "asymmetry": 0.0, "Vzz_axis": "along a", "isotope": "197Au", "quadrupole_coupling_size_MHz": 437, "highest_NQR_line_MHz": 218}, "Au3": {"Vzz_1e21_V_per_m2": 30.4, "asymmetry": 0.08, "Vzz_axis": "along a", "isotope": "197Au", "quadrupole_coupling_size_MHz": 401, "highest_NQR_line_MHz": 201}}}, "ground_state": {"method": "r²SCAN", "program": "dft", "energy_above_hull_meV_per_atom": 0, "magnetic_order": "none"}, "notes_on_the_results": {"notes": ["By Löwdin's projections in the DFT code, Au1's d orbitals hold 9.62 electrons, and dxy + dx²−y² − (dxz + dyz)/2 − dz² is −0.01, with z along the axis of Vzz; Au2's d orbitals hold 9.62 electrons, and dxy + dx²−y² − (dxz + dyz)/2 − dz² is −0.01, with z along the axis of Vzz; Au3's d orbitals hold 9.65 electrons, and dxy + dx²−y² − (dxz + dyz)/2 − dz² is −0.02, with z along the axis of Vzz. These counts move charge from anions to cations, so they compare only between sites with like neighbours, and to about 0.03 electron. A positive imbalance makes Vzz more positive, but uneven p orbitals, which aren't counted, often outweigh it.", "The gradient at Au1, Au2 and Au3 is less sure than the known error says. Those of linear gold(I) were 11 to 38% too small, and those of square-planar gold(III) up to 1.9 mm/s off, most of all where the measured one is near zero.", "At Ac1, Ac2 and Ag, a coarser mesh of k-points may change the gradient by up to a quarter, or by 0.04 × 10²¹ V/m² where it is small."]}, "run_times": {"this_property": ["r²SCAN single point with electric field gradients (6 atoms, 2,352 k-points): 3.8 min on 4 vCPUs (Intel Xeon).", "r²SCAN single point with electric field gradients on a coarser k-mesh as a check (6 atoms, 1,120 k-points): 1.7 min on 4 vCPUs (Intel Xeon).", "r²SCAN single point (6 atoms, 576 k-points): 89 s on 4 vCPUs (Intel Xeon).", "Together these used 28 vCPU-minutes."]}}